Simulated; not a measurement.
{"formula": "KCrOsO6", "space_group": "P312", "property": "effective masses", "method": {"name": "r²SCAN without spin–orbit coupling or phonons, as the bare bands' conductivity masses, averaged over each edge's carriers at 300 K", "program": "The DFT code and BoltzTraP2 26.3.1"}, "notes": ["A carrier's mass is the harmonic mean over directions.", "The distance to the next band is the least at one k-point, among the states within 0.1 eV of the edge.", "The masses are averaged over magnetic domains.", "Spin–orbit coupling on its heavy atoms can change the masses markedly.", "The moments are held in their order, which a real crystal may have lost at 300 K. Another order, even of nearly the same energy, can halve or double a heavy mass.", "Values are capped at 50 mₑ. A heavier mass is only rough, and the interpolation's noise can make it far too light.", "The remaining notes are on the crystal's structure and ground state.", "r²SCAN can choose the wrong magnetic order, or give one to a crystal that really has none."], "caution": "Some of these results are doubtful; see the notes after them.", "values": {"electron_mass_mₑ": 8.7, "electron_masses_by_direction_mₑ": {"in the ab plane": 7.3, "along c": 14}, "electron_density_of_states_mass_mₑ": 8.9, "effective_density_of_conduction_states_at_300_K_per_cm3": 6.6e+20, "distance_to_the_next_conduction_band_of_its_spin_eV": 0.11, "hole_mass_mₑ": 2.3, "hole_masses_by_direction_mₑ": {"in the ab plane": 1.6, "along c": "over 50"}, "hole_density_of_states_mass_mₑ": 7.6, "effective_density_of_valence_states_at_300_K_per_cm3": 5.2e+20, "distance_to_the_next_valence_band_of_its_spin_eV": 0.27}, "structure": {"cell": {"a": 5.107, "c": 5.852}, "sites": [["K", "1a", 0, 0, 0], ["Cr", "1d", "1/3", "2/3", 0.5], ["Os", "1f", "2/3", "1/3", 0.5], ["O", "6l", 0.3933, 0.0083, 0.6778]], "relaxed_in": "r²SCAN", "starting_structure": "a calculated one from the Alexandria database"}, "ground_state": {"method": "r²SCAN", "program": "dft", "energy_above_hull_meV_per_atom": 99, "magnetic_order": "antiferromagnetic", "kind_of_order_is_decided_in_this_method": false}, "notes_on_the_results": {"notes": ["Holes: 1.57 mₑ in the ab plane and 76 along c, with a harmonic mean of 2.33. Their density-of-states mass, with all bands and valleys, is 7.56 mₑ. At the edge's own wavevector, the next band of its spin lies 0.61 eV lower. Among the states within 0.1 eV of the edge, that vertical distance falls to about 0.27 eV.", "The gap of these bands, 0.32 eV, is well under HSE06's, 1.22, but HSE06 can overstate the gaps of such compounds, so either may be the nearer.", "The real crystal may be a metal, without these band edges.", "The magnetic cell is twice as large as the crystal's primitive cell. That folds the bands, so the next band can be the same one, brought from another wavevector.", "The remaining notes are on the crystal's structure and ground state.", "The magnetic order is undecided, since the states that were compared may fill their orbitals differently.", "In its magnetic order, a distortion strains the crystal by up to 0.3% and shifts atoms by up to 0.01 Å, which is averaged out in the structure that is given.", "Without a U, the gap in r²SCAN of a compound with moments on an open d shell can be several times too narrow."], "on_the_method": {"known_error": "We have no test on magnets or on bands as narrow as its electrons', whose masses depend strongly on the functional, and whose real carriers often hop as small polarons."}}, "run_times": {"this_property": ["r²SCAN single point with band energies, 6 runs (18 atoms, 144 k-points, spin-polarised): from 15 s (bands at 57 k-points) to 1.8 min (bands at 320 k-points) on 16 vCPUs, summing to 6.0 min.", "BoltzTraP2, band interpolation and Boltzmann transport (18 atoms, 12 bands, 549 irreducible k-points): 6 s on 4 vCPUs (AMD EPYC).", "Together these used 96 vCPU-minutes."]}}